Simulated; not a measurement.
{"formula": "KNaS", "space_group": "Pnma", "property": "elastic stiffness", "method": {"name": "r²SCAN, from the stresses under strains of about 1% with the atoms relaxed, at 0 K", "program": "dft", "known_error": "In our tests of r²SCAN on semiconductors and insulators without moments, the bulk modulus was typically 6% from the measured one (167 crystals), and the shear modulus 4%, mostly too high (57)."}, "notes": ["The constants are the independent ones, in Voigt's notation, with x along a and y in the plane of a and b.", "The first three moduli are a polycrystal's, as Hill's means of Reuss's and Voigt's bounds, and they give the sound speeds and the Debye temperature. The hydrostatic bulk modulus is a single crystal's, in the limit of zero pressure. The minimum conductivity is Cahill's estimate of what vibrations alone would carry in the same solid fully disordered, at high temperature, and isn't the crystal's.", "An elastically stable crystal can still have unstable vibrations.", "The remaining notes are on the crystal's structure and ground state.", "The gap in r²SCAN is typically 20 to 30% too narrow, by our tests."], "structure": {"cell": {"a": 7.783, "b": 4.632, "c": 8.297}, "sites": [["K", "4c", 0.0121, 0.25, 0.1845], ["Na", "4c", 0.146, 0.25, 0.5757], ["S", "4c", 0.282, 0.25, 0.8953]], "relaxed_in": "r²SCAN", "starting_structure": "a calculated one from the Materials Project"}, "values": {"bulk_modulus_GPa": 27.6, "shear_modulus_GPa": 16.9, "young_modulus_GPa": 42.2, "poisson_ratio": 0.25, "elastically_stable": true, "elastic_constants_GPa": {"C11": 49.6, "C12": 16.1, "C13": 15.0, "C22": 52.6, "C23": 22.9, "C33": 40.1, "C44": 22.0, "C55": 16.4, "C66": 19.1}, "density_g_per_cm3": 2.09, "hydrostatic_bulk_modulus_GPa": 27.3, "bulk_modulus_bounds_GPa": [27.3, 27.8], "shear_modulus_bounds_GPa": [16.5, 17.4], "universal_anisotropy_index": 0.29, "bulk_over_shear_modulus": 1.63, "young_moduli_along_x_y_z_GPa": [42.6, 38.2, 28.7], "linear_compressibilities_along_x_y_z_per_TPa": [12.8, 8.42, 15.3], "longitudinal_sound_speed_km_per_s": 4.9, "transverse_sound_speed_km_per_s": 2.85, "mean_sound_speed_km_per_s": 3.16, "debye_temperature_K": 322, "minimum_lattice_thermal_conductivity_W_per_m_K": 0.69}, "ground_state": {"method": "r²SCAN", "program": "dft", "energy_above_hull_meV_per_atom": 0, "magnetic_order": "none"}, "run_times": {"this_property": ["r²SCAN relaxation in a fixed cell for the elastic constants, 6 runs (12 atoms, 60 k-points): from 9 s (3 steps) to 13 s (4 steps) on 16 vCPUs (AMD EPYC), summing to 63 s.", "r²SCAN relaxation in a fixed cell for the elastic constants (12 atoms, 60 k-points, 1 step): 16 s on 4 vCPUs (AMD EPYC).", "Together these used 18 vCPU-minutes."]}}